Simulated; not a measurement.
{"formula": "Zn4TeSe2S", "space_group": "I-42m", "property": "lattice thermal conductivity", "of": {"temperature_K": 300}, "method": {"name": "the phonons' Boltzmann equation with three-phonon, four-phonon and isotope scattering, and wave-like tunnelling between branches, on forces from r²SCAN", "program": "The DFT code, phono3py 4.13 and FourPhonon 1.3, with our own scripts for the force constants", "known_error": "In our test of r²SCAN near 300 K on 44 crystals that are bonded in three dimensions, it lay typically 13% above single crystals' measured values and 50% above polycrystals', and one in ten was off by a factor of 2."}, "notes": ["Te and Se are ordered here on sites with like surroundings, over which a real sample may mix them at random. The conductivity is the ordered model's. Scattering by disorder is left out, so the disordered alloy's may be several times lower, above all where it mixes unlike masses.", "The conductivity is a mean over directions, for the perfect lattice as it is at 0 K, whether or not that survives to this temperature.", "The force constants were fitted to the forces in 140 randomly displaced supercells, with Born charges found by perturbation theory with r²SCAN.", "The strongest bonds set the cubic forces' share, which says little of a loosely held atom.", "The carriers' medians are weighted by the heat that each mode carries, and that of the free path needn't be the product of the other two. These medians follow whichever modes still carry the heat, so more scattering can raise them.", "Branches are counted from the lowest at each wavevector.", "The phonons' mesh has 1,210 wavevectors, and a listed mode's share of the heat is that of all its equivalent wavevectors together. The modes nearest Γ also stand for the longer waves that the mesh misses, so their shares, and those of the lowest frequencies, depend on the mesh.", "Tunnelling between branches is in the conductivity, and is left out of the shares of the heat and of the medians.", "The grains' walls are taken to scatter every phonon. The values by axis within one grain have the bulk crystal's tunnelling.", "Wavevectors q are in the reciprocal axes of the conventional cell.", "The values leave out spin–orbit coupling.", "The remaining notes are on the crystal's structure and ground state.", "The gap in r²SCAN is typically 20 to 30% too narrow, by our tests.", "With spin–orbit coupling a gap in r²SCAN is usually too narrow, so it needn't be nearer the real one than the gap without."], "values": {"conductivity_W_per_m_K": 13, "conductivity_by_axis_W_per_m_K": {"a": 12, "b": 12, "c": 13}, "isotopically_pure_conductivity_W_per_m_K": 13, "conductivity_in_100_nm_grains_W_per_m_K": 5.2, "conductivity_by_axis_within_one_100_nm_grain_W_per_m_K": {"a": 5.3, "b": 5.3, "c": 4.9}, "frequency_below_which_heat_is_carried_in_100_nm_grains_cm-1": {"50%": 54, "90%": 123}, "percent_of_heat_by_the_lowest_three_branches_in_100_nm_grains": 67, "lattice_thermal_diffusivity_mm2_per_s": 7.5, "isochoric_heat_capacity_MJ_per_m3_K": 1.68, "heat_carriers": {"median_free_path_nm": 180, "median_speed_km_per_s": 2.2, "median_lifetime_ps": 69, "percent_of_heat_capacity_that_carries_half_the_heat": 0.96}, "frequency_below_which_heat_is_carried_cm-1": {"50%": 40, "90%": 82}, "percent_of_heat_by_frequency_cm-1": {"0 to 20": 12, "20 to 40": 38, "40 to 60": 31, "60 to 80": 8, "80 to 100": 3, "100 to 120": 3, "over 120": 5}, "percent_of_heat_by_branch": {"1": 35, "2": 24, "3": 26, "4": 1, "5": 2, "6": 2, "7 to 24": 10}, "modes_that_carry_the_most_heat": [{"branch": 3, "at": "q = (1/11, 0, 1/5)", "equivalent_wavevectors": 8, "frequency_cm-1": 36, "speed_km_per_s": 4.4, "lifetime_ps": 140, "percent_of_heat": 5.0}, {"branch": 3, "at": "q = (1/11, 0, 0)", "equivalent_wavevectors": 4, "frequency_cm-1": 22, "speed_km_per_s": 4.1, "lifetime_ps": 220, "percent_of_heat": 3.9}, {"branch": 1, "at": "q = (1/11, 0, 0)", "equivalent_wavevectors": 4, "frequency_cm-1": 14, "speed_km_per_s": 2.6, "lifetime_ps": 430, "percent_of_heat": 3.0}, {"branch": 3, "at": "q = (0, 0, 1/5)", "equivalent_wavevectors": 2, "frequency_cm-1": 24, "speed_km_per_s": 4.1, "lifetime_ps": 270, "percent_of_heat": 2.6}, {"branch": 1, "at": "q = (1/11, 0, 1/5)", "equivalent_wavevectors": 8, "frequency_cm-1": 15, "speed_km_per_s": 1.9, "lifetime_ps": 360, "percent_of_heat": 2.4}, {"branch": 3, "at": "q = (1/11, 1/11, 0)", "equivalent_wavevectors": 4, "frequency_cm-1": 33, "speed_km_per_s": 4.3, "lifetime_ps": 140, "percent_of_heat": 2.3}, {"branch": 2, "at": "q = (1/11, 0, 0)", "equivalent_wavevectors": 4, "frequency_cm-1": 15, "speed_km_per_s": 2.7, "lifetime_ps": 240, "percent_of_heat": 1.8}, {"branch": 3, "at": "q = (1/11, 1/11, 1/5)", "equivalent_wavevectors": 8, "frequency_cm-1": 45, "speed_km_per_s": 4.5, "lifetime_ps": 53, "percent_of_heat": 1.8}], "heat_capacity_weighted_anharmonic_linewidth_percent_of_frequency": 1.2, "cubic_forces_at_classical_thermal_displacements_percent_of_harmonic": 21, "four_phonon_percent_of_heat_carrying_phonons_scattering": 14, "tunnelling_percent_of_conductivity": 1}, "structure": {"cell": {"a": 5.711, "c": 11.396}, "sites": [["Zn", "8i", 0.2302, 0.2302, 0.3737], ["Te", "2a", 0, 0, 0], ["Se", "4d", 0, 0.5, 0.25], ["S", "2b", 0, 0, 0.5]], "relaxed_in": "r²SCAN", "starting_structure": "a calculated one from the Alexandria database"}, "ground_state": {"method": "r²SCAN", "program": "dft", "energy_above_hull_meV_per_atom": 22, "magnetic_order": "none"}, "notes_on_the_results": {"notes": ["The conductivity would be 17% higher without four-phonon scattering, and 1% lower in the relaxation-time approximation.", "Our own correction for the longest sound waves, which phono3py's mesh samples poorly, gives 12% of the conductivity.", "By the fitted force constants, the lowest optical mode at Γ is 71 cm⁻¹, moving the atoms mostly perpendicular to c, with 58% of its kinetic energy on Zn, 24% on Te and 17% on Se; and the lowest mode of the waves that double the cell, at q = (1/2, 1/2, 0), is 53 cm⁻¹, with 46% of its kinetic energy on Zn, 31% on Te and 23% on Se.", "A separate calculation of its harmonic spectrum, by frozen waves, found no imaginary mode at its own wavevectors."]}, "run_times": {"this_property": ["Drawing of randomly displaced supercells: 2 s on 4 vCPUs (Intel Xeon).", "r²SCAN single point, 80 runs: from 9 s (32 atoms, 12 k-points) to 25 s (40 atoms, 12 k-points) on 16 vCPUs (AMD EPYC), summing to 19 min.", "r²SCAN single point, 64 runs: from 15 s (24 atoms, 9 k-points) to 36 s (32 atoms, 9 k-points) on 4 vCPUs (AMD EPYC), summing to 28 min.", "r²SCAN DFPT permittivity and Born charges with their ground state (8 atoms, 75 k-points, 7×7×7 k-mesh for the density and further k-points of its own for the field's response): 89 s on 4 vCPUs (AMD EPYC).", "phono3py and FourPhonon, phonon Boltzmann transport with three-phonon scattering and randomly sampled four-phonon processes, after a fit of force constants to given forces (8 atoms, 1,210 three-phonon q-points): 3.1 min on 16 vCPUs (AMD EPYC).", "Together these used 7.9 vCPU-hours."]}}